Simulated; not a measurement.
{"formula": "Ni3Sn4", "space_group": "C2/m", "property": "the elastic constants, and the bulk, shear and Young's moduli, in a hybrid", "method": {"name": "small strains in a hybrid, starting from the crystal as relaxed in PBE0", "program": "dft", "run_in": "PBE0", "as_run": ["The DFT code strained the relaxed crystal in PBE0. Its stresses are corrected for a coarse k-mesh by runs of r²SCAN. r²SCAN has next to no gap there, so that correction is rough. With unscreened exchange a metal's shear constants may be further off."], "in_general": "The crystal is strained slightly along each independent direction, in the hybrid that relaxed it and its own magnetic order. Each cell's atoms are relaxed on a coarse k-mesh, and r²SCAN's change of stress on a fine one corrects for that, except in a magnetic or correlated insulator, or where a strain nearly closes r²SCAN's gap. The moduli are Hill's means at 0 K. The DFT code relaxes the crystal and each strained cell's atoms, and gives the stresses. Our own scripts combine them and fit the constants.", "caveats": ["Those differ slightly, which adds to the error of any difference between the runs, and can by itself fail a check."]}, "caution": "Some of these results are doubtful; see the notes after them.", "values": {"bulk_modulus_in_GPa": 118, "shear_modulus_in_GPa": 55, "Young's_modulus_in_GPa": 144}, "structure": {"cell": {"a": 12.165, "b": 4.004, "c": 5.216, "beta": 105.05}, "sites": [["Ni", "2a", 0, 0, 0], ["Ni", "4i", 0.2153, 0, 0.3352], ["Sn", "4i", 0.1715, 0, 0.8115], ["Sn", "4i", 0.4264, 0, 0.6855]], "relaxed_in": "PBE0", "starting_structure": "a measured one from the Crystallography Open Database"}, "notes_on_the_results": {"notes": ["The DFT code strained the relaxed crystal in PBE0. Its stresses are corrected for a coarse k-mesh by runs of r²SCAN. r²SCAN has next to no gap there, so that correction is rough. With unscreened exchange a metal's shear constants may be further off.", "Elastic constants in GPa (atoms relaxed under strains of about 2%, x along a and y in the plane of a and b): C₁₁ = 210, C₁₂ = 82.9, C₁₃ = 66.6, C₂₂ = 170, C₂₃ = 99.0, C₃₃ = 187, C₄₄ = 79.7, C₅₅ = 64.6, C₆₆ = 48.8, C₁₅ = −32.2, C₂₅ = 12.0, C₃₅ = −5.8, C₄₆ = 16.0.", "A polycrystal, by Hill's mean: bulk modulus 118 GPa, shear modulus 55.4 GPa, Young's modulus 144 GPa, Poisson's ratio 0.30.", "With 147 k-points on the coarse mesh in place of 100, the bulk and shear moduli are 117 and 55.1 GPa, and single strains' stiffnesses move by up to 18%.", "Held at the hybrid's lattice and not its own, and with its atoms relaxed, r²SCAN gives a bulk modulus of 120 GPa and a shear modulus of 57.4 GPa."], "on_the_method": {"caveats": ["With 147 k-points on the coarse mesh in place of 100, the bulk and shear moduli are 117 and 55.1 GPa, and single strains' stiffnesses move by up to 18%."]}}, "run_times": {"this_calculation": ["r²SCAN relaxation in a fixed cell for the elastic constants, 9 runs (7 atoms, 3,757 k-points): from 2.8 min (5 steps) to 21 min (6 steps) on 16 vCPUs, summing to 73 min.", "PBE0 relaxation in a fixed cell for the elastic constants, 8 runs (7 atoms, 100 k-points): from 2.7 min (4 steps) to 11 min (6 steps) on 16 vCPUs, summing to 44 min.", "r²SCAN single point for the elastic constants, 16 runs (7 atoms): from 7 s (100 k-points) to 11 s (147 k-points) on 4 vCPUs (Intel Xeon), summing to 2.3 min.", "r²SCAN single point for the elastic constants, 8 runs (7 atoms, 3,757 k-points): 32 s to 1.9 min each on 16 vCPUs, summing to 8.8 min.", "PBE0 single point for the elastic constants, 8 runs (7 atoms, 147 k-points): 1.9 to 4.8 min each on 16 vCPUs, summing to 23 min.", "Together these used 40 vCPU-hours."]}}